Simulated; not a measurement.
{"formula": "Ag2ZnAlSe4", "space_group": "I-4", "property": "orbital make-up of the electronic states", "method": {"name": "r²SCAN+rVV10, with Löwdin's projections of the states", "program": "our DFT code", "known_error": "In our tests on 61 crystals, our DFT code and VASP agreed within 0.05 eV on a centre and 1 point on a share nine times in ten, but another choice of orbitals often changes a share by 10 to 60% of itself, and typically moves a centre by 0.1 eV, or by 0.3 for an early metal's d and 0.7 for a metal's p."}, "notes": ["Our DFT code projects the states on free atoms' orbitals, made orthogonal by Löwdin's method, and our own script averages over energy, so counts and shares are approximate.", "A shell's centre is the mean energy of the middle 80% of its filled states, over all its element's atoms, and its marks are the means around their 10% and 90% points. Its count includes its share of the bonds, so a formally empty shell has one too.", "In our tests against measurement (in arXiv:1505.05245 and arXiv:2007.11150), r²SCAN put the d states of Zn and Cd 1.6 to 3.2 eV too high.", "Energies are from the Fermi level, and states are counted down to −12 eV, or −17 for Zn 3d, Al 3p and Se 4p. A shell may have gaps between its marks, so its centre is a mean and needn't be a level. Weight in a distant band can pull a mark far out, and the centre too.", "Densities of states are of both spins, and are converged to about 5%, except beside narrow peaks and in dips. Those at the Fermi level are averaged over about 0.1 eV, so beside a steep edge they take in its tail.", "The rest of the states lies in shells that aren't named, such as most elements' outer s, or in no orbital, as between the atoms. Most metals' empty p shells aren't projected on, so their neighbours' counts and shares take in part of that weight.", "These states are calculated without spin–orbit coupling, which would split Se 4p."], "values": {"filled_shells": {"Ag 4d": {"electrons_per_atom": 9.8, "centre_eV": -3.36, "lower_mark_eV": -4.3, "upper_mark_eV": -1.4}, "Zn 3d": {"electrons_per_atom": 10.0, "centre_eV": -6.55, "lower_mark_eV": -6.7, "upper_mark_eV": -6.1}, "Al 3p": {"electrons_per_atom": 1.7, "centre_eV": null, "lower_mark_eV": null, "upper_mark_eV": -1.5}, "Se 4p": {"electrons_per_atom": 4.8, "centre_eV": -2.62, "lower_mark_eV": -5.1, "upper_mark_eV": -0.5}}, "states_at_the_fermi_level_per_eV_per_atom": 0.76, "mean_states_per_eV_per_atom_in_ranges_from_the_fermi_level": {"−1.5 to 0 eV": 0.77, "−0.3 to 0 eV": 0.76, "0 to 0.3 eV": 0.41, "0 to 1.5 eV": 0.083}, "shares_at_the_fermi_level_percent": {"Se 4p": 74, "Ag 4d": 21, "Zn 3d": 1, "Al 3p": 1, "the rest": 3}, "states_at_the_fermi_level_per_eV_per_atom_of_its_element": {"Ag 4d": 0.63, "Zn 3d": 0.055, "Al 3p": 0.051, "Se 4p": 1.13}}, "structure": {"cell": {"a": 5.944, "c": 10.908}, "sites": [["Ag", "2a", 0, 0, 0], ["Ag", "2c", 0, 0.5, 0.25], ["Zn", "2b", 0, 0, 0.5], ["Al", "2d", 0, 0.5, 0.75], ["Se", "8g", 0.2225, 0.2538, 0.6264]], "relaxed_in": "r²SCAN+rVV10", "starting_structure": "a calculated one from the Alexandria database"}, "ground_state": {"method": "r²SCAN+rVV10", "program": "our DFT code", "energy_above_hull_meV_per_atom": 71, "magnetic_order": "none"}, "notes_on_the_results": {"notes": ["Part of Al 3p lies far down, among the s bands, which pull its lower mark down to −12.9 eV, and can pull its centre too, which comes out at −6.16 eV, so neither is given as a value.", "Within 1.5 eV of the Fermi level the density of states, per eV and atom and averaged over about 0.1 eV, is highest (0.91) at −1.15 eV. Within 1.5 eV of the Fermi level it is lowest (0.000) at +1.20 eV."]}, "run_times": {"this_property": ["Our DFT code, r²SCAN+rVV10 single point with density of states (8 atoms, 7×7×7 k-mesh, 13×13×13 k-mesh for the density of states): 39 s on 16 vCPUs (AMD EPYC)."]}}